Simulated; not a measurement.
{"formula": "BaRhIn3", "space_group": "Cmmm", "property": "surface energy and work function", "of": {"face": "(0 0 1)", "terminations": ["Ba2Rh2In, with 5 In at 2.18 Å beneath it as cut", "5 In, with Ba2Rh2In at 2.18 Å beneath it as cut"]}, "method": {"name": "r²SCAN on a slab", "program": "dft", "known_error": "In our r²SCAN tests, work functions were 0.2 eV too low on average and up to 0.7 (37 faces of 16 crystals), and five elements' mean surface energies within 21% of measurement; compounds' are untested."}, "notes": ["The surface stress is rough: in our test on one face of a metal, it went from 0.8 to 1.9 N/m with the mesh and the thickness.", "The cut breaks 16.8 Ba–In (3.59 to 3.75 Å), 10.1 Rh–In (2.74 to 2.88 Å) and 6.7 In–In (3.17 Å) bonds per nm², for the two new faces together.", "The slab's two sides differ, so its energy and stress are their means, and any pair of numbers is in the order of the terminations.", "The slab is bare and stoichiometric. A learned potential (PET-OMat) chose its cut and starting positions, from which r²SCAN relaxed it, with its middle held. A reconstruction may have been missed, and no other thickness was tried."], "values": {"mean_surface_energy_J_per_m2": 0.97, "work_function_eV": [2.64, 4.3], "mean_tensile_surface_stress_averaged_over_directions_N_per_m": 1.2, "outer_atoms_move_out_from_slab_middle_A": [{"Ba": 0.26, "Rh": -0.25, "In": 0.38}, {"In": 0.02}]}, "structure": {"cell": {"a": 8.55, "b": 13.949, "c": 4.365}, "sites": [["Ba", "4i", 0, 0.2817, 0], ["Rh", "4g", 0.3055, 0, 0], ["In", "2a", 0, 0, 0], ["In", "2c", 0.5, 0, 0.5], ["In", "8q", 0.1926, 0.1154, 0.5]], "relaxed_in": "r²SCAN", "starting_structure": "a calculated one from the Alexandria database", "slab": {"atoms": 30, "thickness_A": 13.1, "surface_cell": {"a": 8.18, "b": 8.18, "gamma": 117.0}}}, "ground_state": {"method": "r²SCAN", "program": "dft", "energy_above_hull_meV_per_atom": 56, "magnetic_order": "none"}, "run_times": {"this_property": ["The learned potential PET-OMat, first guess at the structure, which DFT may not use (10 atoms): 6 s on 4 vCPUs (AMD EPYC).", "The learned potential PET-OMat, screening and relaxations of candidate slabs, 3 runs (at most 112 atoms): from 19 s (1 face) to 3.5 min (13 faces) on 16 vCPUs (Intel Xeon), summing to 4.4 min.", "r²SCAN relaxation in a fixed cell, 4 runs (cell with vacuum): from 19 s (20 atoms, 45 k-points, 4 steps) to 55 s (40 atoms, 25 k-points, 6 steps) on 16 vCPUs, summing to 2.3 min.", "r²SCAN single point, 8 runs: from 12 s (10 atoms, 819 k-points) to 2.0 min (40 atoms, 49 k-points, cell with vacuum) on 16 vCPUs, summing to 6.0 min.", "Together these used 3.4 vCPU-hours.", "These runs were for 4 cuts of its faces together."]}}